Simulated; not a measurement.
{"formula": "MnTa2O6", "space_group": "Pbcn", "property": "dielectric response", "method": {"name": "r²SCAN+U (U = 1.7 eV on Mn) finite displacements for the vibrations and the Born charges, by forces and Berry phases, and HSE06 perturbation theory for the electronic permittivity, at 0 K, in its magnetic order", "program": "dft", "known_error": "In our tests of this method on magnetic insulators in which HSE06 gave a value, most of them with a U, the electronic permittivity was typically 5% from the measured one (12 crystals, whose mean errors reached 10%), and the static one typically 7% (15, many measured at room temperature, whose mean errors reached 21%)."}, "notes": ["The indices and the reflectance, at normal incidence, hold well below the gap and above the vibrations, and the polarisability is by Clausius and Mossotti's relation. A single permittivity is a mean over directions, and the single index and the reflectance follow from the mean electronic permittivity. The principal indices are listed lowest first, and the birefringence is their spread.", "Tensors have x along a and y in the plane of a and b, and a Born tensor is that of the atom at its site's listed position, with a row for each direction of the field. An element's sites are numbered in the structure's order.", "The listed frequencies are harmonic, at Γ and transverse, with each degenerate set given once. Stability away from Γ wasn't calculated.", "The values leave out spin–orbit coupling.", "The remaining notes are on the crystal's structure and ground state.", "In our tests on oxides of divalent Mn or Ni, the gap in r²SCAN with a U was mostly too narrow, by up to 1.8 eV.", "r²SCAN+U can choose the wrong magnetic order, or give one to a crystal that really has none."], "caution": "Some of these results are doubtful; see the notes after them.", "values": {"static_permittivity": 18.7, "electronic_permittivity": 4.39, "ionic_permittivity": 14.3, "refractive_index": 2.09, "principal_refractive_indices": [2.067, 2.078, 2.139], "birefringence": 0.071, "reflectance_below_the_gap": 0.125, "electronic_polarisability_Å3_per_formula_unit": 13.5, "static_permittivity_tensor": [[15.2, 0, 0], [0, 17.2, 0], [0, 0, 23.7]], "electronic_permittivity_tensor": [[4.32, 0, 0], [0, 4.27, 0], [0, 0, 4.57]], "born_charges_e": [{"site": "Mn", "mean": 2.83, "tensor": [[3.32, 0, 0.04], [0, 2.62, 0], [-0.05, 0, 2.54]]}, {"site": "Ta", "mean": 5.94, "tensor": [[5.26, -0.06, 0.31], [-0.71, 5.75, 0.47], [0.23, -0.6, 6.8]]}, {"site": "O1", "mean": -2.19, "tensor": [[-2.44, -1.16, -0.75], [-1.14, -2.36, -0.54], [-0.71, -0.36, -1.77]]}, {"site": "O2", "mean": -2.5, "tensor": [[-1.8, -0.4, 0.48], [-0.32, -2.38, -0.94], [0.64, -1.06, -3.33]]}, {"site": "O3", "mean": -2.66, "tensor": [[-2.68, 1.13, 1.18], [1.28, -2.32, -0.26], [1.27, -0.09, -2.98]]}], "infrared_active_frequencies_cm-1": [96, 108, 132, 146, 163, 166, 167, 177, 190, 202, 213, 222, 223, 242, 266, 266, 284, 298, 318, 321, 321, 390, 401, 406, 435, 459, 472, 496, 523, 534, 566, 623, 630, 694, 709, 830, 844, 854], "permittivity_that_each_adds": [0.0, 0.08, 0.13, 0.06, 0.02, 0.35, 0.29, 0.43, 0.91, 0.01, 0.13, 1.0, 1.97, 3.79, 0.0, 0.04, 0.19, 0.16, 0.78, 0.19, 0.78, 0.08, 0.01, 0.0, 0.51, 0.1, 0.22, 0.29, 0.28, 0.58, 0.17, 0.07, 0.03, 0.43, 0.13, 0.05, 0.01, 0.03], "other_optical_frequencies_cm-1": [55, 56, 76, 95, 107, 110, 112, 119, 147, 151, 157, 161, 164, 167, 172, 174, 186, 189, 194, 202, 212, 215, 237, 248, 255, 261, 263, 271, 272, 284, 287, 303, 305, 312, 320, 323, 325, 330, 373, 390, 395, 396, 399, 436, 444, 448, 460, 464, 514, 520, 523, 536, 541, 596, 599, 610, 613, 642, 676, 684, 718, 815, 821, 831, 843, 874, 876], "highest_polar_longitudinal_frequency_cm-1": 877}, "measured": ["Measured: size of the birefringence 0.15 (manganotantalite, single crystal, at 589 nm).", "Measured: static permittivity 20.3 (ceramic, at microwave frequency).", "Measured: static permittivity 20.3 (ceramic, microwave frequency)."], "structure": {"cell": {"a": 14.458, "b": 5.787, "c": 5.091}, "sites": [["Mn", "4c", 0, 0.1732, 0.25], ["Ta", "8d", 0.1624, 0.3234, 0.7354], ["O", "8d", 0.0821, 0.1172, 0.5956], ["O", "8d", 0.0996, 0.4014, 0.0589], ["O", "8d", 0.2442, 0.3716, 0.4101]], "relaxed_in": "r²SCAN+U (U = 1.7 eV on Mn)", "starting_structure": "a measured one from the Crystallography Open Database"}, "ground_state": {"method": "r²SCAN+U", "program": "dft", "energy_above_hull_meV_per_atom": 0, "magnetic_order": "antiferromagnetic"}, "notes_on_the_results": {"notes": ["Perturbation theory here doesn't take r²SCAN with spin, so the electronic permittivity is HSE06's, on the same structure. The field's k-mesh was a little too coarse. So HSE06's response is corrected by half of the change that PBEsol+U shows from that mesh to a converged one, since HSE06's electronic permittivity changed by about that share in our tests. Uncorrected, the mean electronic permittivity is 4.37.", "Of the 14.3 that the ions add to the mean permittivity, 3.79 comes from the vibration at 242 cm⁻¹ (kinetic energy 67% O, 19% Mn and 14% Ta) and 1.97 from that at 223 cm⁻¹ (64% O and 30% Ta). The lowest vibration that adds 0.1 or more is at 132 cm⁻¹ (81% Ta and 12% Mn), and adds 0.13. The polar vibrations' mean frequency, weighted by what each adds and taken over inverse squares, is 247 cm⁻¹.", "The lowest optical vibration's kinetic energy is 82% Ta and 18% O, and the highest one's 94% O.", "The structure's symmetry forbids piezoelectricity.", "For comparison, the crystal was relaxed again and calculated wholly in PBEsol, with a U of 3.9 eV on Mn. Its volume there is 0.2% smaller. That gives a mean electronic permittivity of 5.04 and a static one of 19.8, with the lowest vibration at 54 cm⁻¹. That relaxation, and any run in PBEsol with phonons or Berry phases, count in this record's times, but not in its values."]}, "run_times": {"this_property": ["r²SCAN+U finite-difference Γ-point phonons with their ground state (36 atoms, 24 k-points, spin-polarised): 26 min on 16 vCPUs (AMD EPYC).", "r²SCAN+U single point with Berry-phase polarisation, 28 runs (36 atoms, 40 k-points, spin-polarised): 2.1 to 4.6 min each on 16 vCPUs (AMD EPYC), summing to 82 min.", "HSE06 single point (36 atoms, 9 k-points, spin-polarised): 70 s on 16 vCPUs (AMD EPYC).", "HSE06 DFPT permittivity and Born charges with their ground state (36 atoms, 9 k-points, spin-polarised): 21 min on 32 vCPUs (AMD EPYC).", "PBEsol+U single point (36 atoms, 24 k-points, spin-polarised): 47 s on 4 vCPUs (AMD EPYC).", "PBEsol+U single point, 2 runs (36 atoms, 100 k-points, spin-polarised): 39 to 50 s each on 16 vCPUs (AMD EPYC).", "PBEsol+U single point with band energies, 7 runs (36 atoms, 100 k-points, spin-polarised): from 38 s (bands at 15 k-points) to 77 s (bands at 49 k-points) on 16 vCPUs (AMD EPYC), summing to 6.8 min.", "PBEsol+U DFPT permittivity and Born charges with their ground state, 2 runs (36 atoms, spin-polarised): 2.3 min (9 k-points) and 8.0 min (24 k-points, 96-point k-mesh for the field's response in a reduced basis) on 16 vCPUs (AMD EPYC).", "PBEsol+U relaxation (36 atoms, 24 k-points, spin-polarised, 5 steps): 26 s on 16 vCPUs (AMD EPYC).", "PBEsol+U DFPT Γ-point phonons, permittivity and Born charges with their ground state (36 atoms, 24 k-points, 96-point k-mesh for the field's response in a reduced basis, spin-polarised): 48 min on 16 vCPUs (AMD EPYC).", "Together these used 58 vCPU-hours."]}}